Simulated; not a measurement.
{"formula": "Rb2LiHgCl5", "space_group": "Cmc2_1", "property": "Bader charges", "method": {"name": "r²SCAN+rVV10, with Bader's analysis of the density", "program": "our DFT code", "known_error": "In our tests on over 100 crystals, our DFT code's and VASP's mean charges of an element differed by 0.01 e in the median, and by about 0.3 e at most, in perchlorates, where our DFT code's match a calculation with all the electrons."}, "notes": ["Sites are numbered by element in the order of the structure's list, and are given only where an element's atoms differ by 0.05 e or more.", "A Bader charge is not an oxidation state: in a salt it's usually smaller, and in an alloy it also counts how the atoms share the space.", "Our own script averages the atoms' charges, and gives any maximum of the density on a bond between two like atoms of a non-metal or metalloid to those atoms.", "The values leave out spin–orbit coupling.", "The remaining notes are on the crystal's structure and ground state.", "The gap of a halide in r²SCAN+rVV10 is typically 25 to 35% too narrow, by our tests."], "values": {"mean_charges_e": {"Rb": 0.86, "Li": 0.9, "Hg": 0.93, "Cl": -0.71}, "charges_of_unlike_sites_e": {"Cl1": -0.71, "Cl2": -0.65, "Cl3": -0.71, "Cl4": -0.63, "Cl5": -0.86}, "mean_basin_volumes_Å3": {"Rb": 27.1, "Li": 3.7, "Hg": 20.4, "Cl": 33.8}}, "structure": {"cell": {"a": 4.24, "b": 18.206, "c": 12.884}, "sites": [["Rb", "4a", 0, 0.1108, 0], ["Rb", "4a", 0, 0.1296, 0.3833], ["Li", "4a", 0, 0.4337, 0.2518], ["Hg", "4a", 0, 0.2096, 0.6727], ["Cl", "4a", 0, 0.0675, 0.6613], ["Cl", "4a", 0, 0.2878, 0.0359], ["Cl", "4a", 0, 0.309, 0.319], ["Cl", "4a", 0, 0.3465, 0.6892], ["Cl", "4a", 0, 0.5004, 0.401]], "relaxed_in": "r²SCAN+rVV10", "starting_structure": "a calculated one from the Alexandria database"}, "ground_state": {"method": "r²SCAN+rVV10", "program": "our DFT code", "energy_above_hull_meV_per_atom": 20, "magnetic_order": "none"}, "run_times": {"this_property": ["Our DFT code, r²SCAN+rVV10 single point with Bader charges (18 atoms, 80 k-points): 20 s on 16 vCPUs (Intel Xeon)."]}}